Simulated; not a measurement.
{"formula": "Sr2Rh2Ga", "space_group": "Immm", "property": "optical response and colour of a metal", "method": {"name": "r²SCAN", "program": "dft", "known_error": "In our tests on 21 metals, its reflectance near 633 nm missed the measured one by 4 percentage points in the median, but by 19 to 28 in copper, TiN and AuAl₂, and in an earlier test by 38 in VN."}, "notes": ["The spectrum is that of independent particles, without local fields or spin–orbit coupling. The free electrons' damping isn't calculated, but taken as 0.1 eV. The transitions between bands are smeared by 0.1 eV, and their lifetimes, which would smooth peaks and dips, are left out.", "A reflectance is a flat surface's at normal incidence, and the colour is that of its mirror reflection in daylight. They and ε are means over polarisations. The film is free-standing and has that mean ε, and the sunlight is AM1.5G. The sphere is far smaller than the wavelength, and a value for a range is a mean over photon energy. The dip is the lowest clear local minimum from 390 to 750 nm, and its place is only rough.", "The lowest plasmon is taken as the first energy at which ε₁ rises through zero with an ε₂ under 2, or under 5 if that zero is sharp. The strongest peak of energy loss can lie far higher."], "values": {"unscreened_plasma_energy_of_free_electrons_eV": 4.35, "least_unscreened_plasma_energy_over_polarisations_eV": 2.94, "polarisation_of_plasmon_and_onset": "along a", "lowest_plasmon_eV": 6.76, "interband_onset_eV": null, "reflectance_percent": {"450 nm": 44, "550 nm": 46, "633 nm": 47, "650 nm": 46}, "permittivity_at_633_nm": {"ε1": 1.6, "ε2": 13}, "dip_in_reflectance": {"wavelength_nm": 390, "reflectance_percent": 43}, "interband_ε2": {"0.5 eV": 37, "0.75 eV": 23, "1 eV": 19, "1.25 eV": 12, "1.5 eV": 10, "2 eV": 13, "3 eV": 10, "5 eV": 4.0}, "colour_CIELAB": {"L*": 74, "a*": 0, "b*": 2, "C*": 2}, "sunlight_absorbed_by_an_opaque_piece_percent": 47, "daylight_through_a_10_nm_film_percent": 36, "width_of_hyperbolic_range_eV": 0.25, "absorption_of_a_small_sphere_in_water_um2_per_um3": {"400 to 700 nm": 20, "700 to 1350 nm": 7.5}, "mean_interband_ε2_from_800_to_2500_nm": 19}, "structure": {"cell": {"a": 4.049, "b": 6.014, "c": 9.401}, "sites": [["Sr", "4i", 0, 0, 0.3035], ["Rh", "4g", 0, 0.2448, 0], ["Ga", "2b", 0, 0.5, 0.5]], "relaxed_in": "r²SCAN", "starting_structure": "a calculated one from the Alexandria database"}, "ground_state": {"method": "r²SCAN", "program": "dft", "energy_above_hull_meV_per_atom": 8, "magnetic_order": "none"}, "notes_on_the_results": {"notes": ["The free electrons' plasma energy is 4.35 eV (5.8 along a, 3.9 along b and 2.9 along c). The plasmon is given for light polarised along a, where the crystal conducts best. That polarisation's ε₁ first rises through zero at 3.23 eV, but with an ε₂ of 8.7 that is too damped to count as a plasmon. The lowest zero that is sharp, or has little loss, is the plasmon at 6.76 eV. By axis, the lowest plasmons are: 6.76 eV (a zero at 3.23 eV is too damped) along a, none under 8 eV (a zero at 1.62 eV is too damped) along b and none under 8 eV (a zero at 0.93 eV is too damped) along c.", "Up to 8 eV, the mean ε₂ of the transitions between bands has a local peak of 13 at 2.0 eV. For light polarised along a, the ε₂ of the transitions between bands is already over 1 at 0.3 eV, the lowest energy that is looked at, so no onset is given. A clear window, in which it stays under 1 just above the plasmon, is looked for only where the plasmon lies under 5 eV.", "At 633 nm, by axis, ε is −5.5 + 12i along a, 5.4 + 13i along b and 4.8 + 14i along c. Depending on the polarisation, it reflects 57% along a, 41% along b and 43% along c, a contrast of 16 points.", "The absorption of a small sphere of it in water has no strong, clear peak between 0.5 and 5 eV, but rises to 107 μm² per μm³ by 5 eV. The sphere's plasmon needs ε₁ near −3.5 and a small ε₂.", "From 1.30 eV to 1.55 eV the crystal is hyperbolic: ε₁ is negative for one polarisation and positive for another, and in both larger in size than ε₂. The loss matters least at 1.44 eV, where ε is −16 + 12i along a, −3.5 + 12i along b and 9.4 + 7.8i along c. Its lower end is set by the positive ε₁, and just beyond it ε is 7.1 + 7.1i along c. Its upper end is set by the negative ε₁, and just beyond it ε is −12 + 12i along a.", "The remaining notes are on the crystal's structure and ground state.", "The crystal lies 8 meV per atom above another structure of this formula, one from OQMD in space group C2/c."]}, "run_times": {"this_property": ["r²SCAN single point with independent-particle optics (5 atoms, 576 k-points, 288-point k-mesh for the optics, 88 bands, k·p interpolation between the k-points): 65 s on 4 vCPUs (AMD EPYC)."]}}